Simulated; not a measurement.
{"formula": "HfCuSn", "space_group": "P6_3mc", "property": "plasma frequency and Fermi velocity", "method": {"name": "r²SCAN", "program": "The DFT code and BoltzTraP2 26.3.1", "known_error": "In our tests on 28 metals, its plasma frequencies missed the measured ones by 13% in the median and were mostly too high, most of all in the magnets Fe and FeSn, at 1.7 and 2.6 times the measured."}, "notes": ["BoltzTraP2 interpolated the bands from 384 irreducible k-points. The sums over the Fermi surface are at 300 K, without spin–orbit coupling. The plasma frequency is Drude's, unscreened. All electrons are taken to have one mean free path λ, which isn't calculated. Correlations that make electrons heavier are left out."], "values": {"plasma_frequency_eV": 3.38, "rms_fermi_velocity_1e5_m_per_s": 5.0, "resistivity_times_mean_free_path_1e-16_ohm_m2": 23.0, "lowest_plasma_frequency_eV": 2.31, "highest_plasma_frequency_eV": 4.85, "resistivity_times_mean_free_path_along_best_axis_1e-16_ohm_m2": 12.0, "resistivity_times_mean_free_path_along_worst_axis_1e-16_ohm_m2": 42.6}, "structure": {"cell": {"a": 4.446, "c": 6.432}, "sites": [["Hf", "2a", 0, 0, 0], ["Cu", "2b", "1/3", "2/3", 0.1839], ["Sn", "2b", "1/3", "2/3", 0.7555]], "relaxed_in": "r²SCAN", "starting_structure": "a calculated one from the Materials Project"}, "ground_state": {"method": "r²SCAN", "program": "dft", "energy_above_hull_meV_per_atom": 0, "magnetic_order": "none"}, "notes_on_the_results": {"notes": ["The plasma frequency is 2.31 eV in the ab plane and 4.85 along c, with a root mean square of 3.38.", "The resistivity times λ is 42.6 × 10⁻¹⁶ Ω m² in the ab plane and 12.0 along c, with a harmonic mean of 23.0."]}, "run_times": {"this_property": ["r²SCAN single point with band energies, 4 runs (6 atoms, 486 k-points): from 13 s (bands at 64 k-points) to 32 s (bands at 320 k-points) on 4 vCPUs (AMD EPYC), summing to 95 s.", "r²SCAN single point with band energies (6 atoms, 486 k-points, bands at 384 k-points): 22 s on 16 vCPUs (Intel Xeon).", "BoltzTraP2, band interpolation and Boltzmann transport, 3 runs (6 atoms): from 3 s (5 bands, 64 irreducible k-points) to 5 s (6 bands, 384 irreducible k-points) on 4 vCPUs (AMD EPYC), summing to 12 s.", "Together these used 13 vCPU-minutes."]}}